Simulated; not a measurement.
{"formula": "Na2AuO2", "space_group": "I4/mmm", "property": "band gap", "method": {"name": "HSE06, without phonons or spin–orbit coupling", "program": "dft", "known_error": "In our tests HSE06 left no gap in two magnets that are measured to have one of about 1 eV or more."}, "notes": ["The calculation keeps the crystal's symmetry, so it could miss a gap that needs orbitals or charges to order, or atoms to pair.", "The remaining notes are on the crystal's structure and ground state.", "Without a U, r²SCAN can turn an insulating oxide or halide with moments into a metal.", "r²SCAN can give a metal moments that are too large, or that the real one lacks, and can choose the wrong order."], "values": {"band_gap_eV": 0.0, "sizes_of_the_largest_moments_within_atomic_spheres_μB": {"O": 0.35, "Au": 0.25}}, "structure": {"cell": {"a": 3.368, "c": 12.874}, "sites": [["Na", "4e", 0, 0, 0.3322], ["Au", "2a", 0, 0, 0], ["O", "4e", 0, 0, 0.1501]], "relaxed_in": "r²SCAN", "starting_structure": "a calculated one from the Alexandria database"}, "ground_state": {"method": "r²SCAN", "program": "dft", "energy_above_hull_meV_per_atom": 69, "band_gap_eV": 0.0, "band_gap_with_spin_orbit_eV": 0.0, "magnetic_order": "ferromagnetic"}, "notes_on_the_results": {"notes": ["It isn't counted as a half-metal in HSE06: the majority spin has a gap of 3.05 eV, but the Fermi level lies at or beyond its lower edge."]}, "run_times": {"this_property": ["HSE06 single point with band energies (5 atoms, 243 k-points, bands at 9 k-points, spin-polarised): 13 s on 16 vCPUs (AMD EPYC)."]}}